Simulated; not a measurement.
{"material": "amorphous Si₄₀Ge₁₆Te₄₄", "family": "selector and phase-change alloys", "design": {"base": "Te", "second": "Ge", "second_percent": 16, "third": "Si", "third_percent": 40, "fourth": null, "fourth_percent": 0}, "nominal_atomic_percent": {"Ge": 16.0, "Si": 40.0, "Te": 44.0}, "method": "One cell of this glass, which learned potentials quenched from the melt and DFT then relaxed. One cell's values scatter about the glass's. The melts were cooled under a load, which was chosen to bring six trial glasses near their measured densities. So fast a quench leaves more disorder than a real glass has, and the composition may really crystallise or unmix. VASP then calculated the cells in r²SCAN+rVV10 at one k-point, without spin. A cell counts as relaxed if no force is over 0.15 eV/Å. A learned potential proposes how the ions follow a strain or a field, and directions in which it slides are pinned. That can leave one cell's modulus a fifth too high. The moduli are Voigt's averages, an upper bound. Neighbours are counted within 0.4 Å of the sum of their covalent radii but not across four-membered rings, and their means are over the atoms. The mean bond length averages each kind of bond's median. The formation energy is from the elements' crystals and molecules, whose runs had their own cutoff and k-meshes, with no correction. The electrons' responses are plain r²SCAN's. The spectrum is of independent electrons on a finer mesh, with the empty bands raised by HSE06's shift. Tauc's line is fitted where α is 100,000 to 400,000 per cm. The index is at 1550 nm, from that spectrum alone. The index leaves out the defects' absorption, below the Tauc gap or under 0.25 eV in r²SCAN. A nearly gapless cell's index can be a fifth from the others'.", "check_against_measurements": {"summary": "Against measurements on chalcogenide films and glasses, this method's mean error, and its root-mean-square error in a change, were: density 3% low and 4% (32 cases, and 1 with no value); Young's modulus 14% low and 20% (32 cases); index 7% high and 11% (18 cases); dielectric constant κ 4% high and 24% (8 cases, and 2 with no value); Tauc gap 22% low and 29% (27 cases). Over amorphous materials of all sorts, they were 1% high and 2% for 50 bond lengths, and 1% high and 13% for 53 coordination numbers. Between like materials the Tauc gap did no better than predicting no change. There were too few cases to judge dielectric constant κ. No formation energy or thermal conductivity was compared.", "properties": {"density": {"bar": "met", "least_change_taken_as_resolved": "10%"}, "Young's modulus": {"bar": "missed, with an error in a change of 20%, against a bar of 13% and 44% for predicting no change", "least_change_taken_as_resolved": "22%"}, "refractive index": {"bar": "missed, with an error in a change of 11%, against a bar of 3.5% and 22% for predicting no change", "least_change_taken_as_resolved": "13%"}, "mean bond length": {"bar": "missed, with an error in a change of 2.7% among films, against a bar of 2% and 22% for predicting no change", "least_change_taken_as_resolved": "4%"}, "mean coordination number": {"bar": "missed, with an error in a change of 13% (15% among films), against a bar of 10% and 69% for predicting no change", "least_change_taken_as_resolved": "17%"}}, "failed": {"Tauc gap, between like materials": "an error in a change of 29%, against a bar of 9% and 24% for predicting no change"}}, "atoms_in_the_cell": {"Ge": 16, "Si": 40, "Te": 44}, "density_g_per_cm3": 4.348, "youngs_modulus_gpa": 32.151, "mean_coordination": 3.12, "mean_bond_length_angstrom": 2.493, "formation_energy_ev_per_atom": 0.067, "bulk_modulus_gpa": 23.682, "shear_modulus_gpa": 12.621, "failures": [], "structure_from_the_learned_potential": {"cubic_cell_side_angstrom": 14.439, "positions_angstrom": {"Ge": [[0.398, 3.548, 1.079], [8.031, 8.831, 9.972], [2.28, 13.743, 2.873], [11.947, 2.765, 6.265], [10.664, 7.197, 12.41], [0.459, 9.656, 9.744], [6.379, 1.144, 6.807], [9.256, 0.996, 4.261], [1.029, 10.252, 0.782], [9.01, 11.06, 10.487], [5.708, 12.336, 8.481], [11.255, 4.533, 2.668], [1.356, 14.346, 12.552], [5.771, 1.698, 10.979], [2.336, 11.26, 10.502], [7.133, 14.3, 4.859]], "Si": [[14.287, 2.487, 3.201], [8.099, 7.259, 0.607], [3.392, 9.545, 3.96], [11.445, 11.16, 10.814], [14.246, 5.868, 0.615], [10.538, 11.907, 0.805], [3.999, 2.272, 3.966], [13.5, 6.039, 5.153], [13.69, 6.6, 7.455], [8.762, 10.765, 14.252], [8.564, 6.885, 11.308], [8.075, 12.07, 12.431], [10.522, 2.925, 1.038], [13.202, 0.848, 6.92], [12.0, 1.203, 0.518], [11.272, 14.149, 3.992], [9.6, 2.62, 5.994], [12.962, 0.597, 2.552], [4.81, 11.255, 10.406], [11.732, 9.302, 12.176], [5.618, 4.581, 12.593], [1.751, 1.397, 4.098], [9.471, 5.757, 3.727], [11.884, 5.192, 12.047], [11.307, 5.014, 9.773], [6.91, 6.601, 13.003], [5.816, 8.91, 6.842], [11.088, 13.731, 13.851], [3.338, 3.951, 12.947], [5.683, 9.093, 10.413], [1.557, 8.146, 3.51], [10.463, 7.566, 0.345], [12.541, 3.512, 8.465], [14.031, 5.966, 12.728], [12.531, 7.562, 3.628], [10.973, 9.814, 14.315], [12.193, 6.453, 1.592], [12.824, 3.914, 4.387], [5.377, 11.174, 6.438], [2.685, 3.099, 0.602]], "Te": [[8.252, 8.499, 7.397], [8.501, 1.68, 1.892], [4.372, 7.897, 8.64], [14.268, 12.966, 2.048], [3.6, 10.643, 1.702], [5.421, 4.349, 10.088], [5.293, 7.932, 4.557], [2.989, 0.591, 0.525], [2.213, 11.629, 13.075], [11.667, 7.308, 8.752], [10.138, 8.197, 4.081], [0.365, 4.581, 8.431], [5.104, 8.365, 12.724], [9.886, 3.853, 13.207], [1.555, 5.971, 4.758], [8.759, 4.779, 9.882], [5.344, 0.303, 3.042], [12.744, 1.173, 9.4], [1.279, 1.06, 6.578], [7.161, 11.703, 4.743], [7.433, 5.535, 2.287], [14.187, 8.589, 12.239], [2.949, 11.301, 5.755], [5.27, 3.327, 5.876], [1.012, 8.38, 7.5], [4.485, 0.174, 8.261], [12.208, 13.148, 6.106], [7.272, 9.529, 1.404], [8.899, 5.037, 6.051], [10.471, 11.857, 3.279], [8.578, 1.709, 8.086], [5.611, 12.607, 12.404], [1.842, 7.468, 1.017], [9.032, 14.397, 12.567], [12.787, 12.866, 12.189], [1.523, 13.526, 9.72], [8.309, 12.637, 8.583], [13.955, 9.635, 3.717], [3.031, 1.941, 11.369], [1.904, 5.712, 11.764], [4.062, 4.227, 2.358], [6.528, 2.499, 13.562], [12.811, 10.944, 8.737], [13.762, 2.268, 13.467]]}}, "structure_relaxed_by_dft": {"cubic_cell_side_angstrom": 14.45, "positions_angstrom": {"Ge": [[0.388, 3.584, 1.074], [7.974, 8.781, 10.011], [2.269, 13.619, 2.854], [12.012, 2.776, 6.27], [10.626, 7.186, 12.436], [0.441, 9.709, 9.742], [6.397, 1.146, 6.868], [9.342, 0.966, 4.267], [1.027, 10.1, 0.718], [8.913, 11.023, 10.546], [5.651, 12.314, 8.516], [11.322, 4.524, 2.699], [1.266, 0.101, 12.954], [5.585, 1.666, 10.912], [2.326, 11.329, 10.523], [7.172, 14.321, 4.902]], "Si": [[14.35, 2.476, 3.183], [8.088, 7.198, 0.628], [3.436, 9.537, 3.899], [11.343, 11.165, 10.848], [14.248, 5.89, 0.615], [10.488, 11.909, 0.903], [4.027, 2.268, 3.919], [13.576, 6.044, 5.17], [13.658, 6.648, 7.468], [8.685, 10.811, 14.372], [8.518, 6.829, 11.339], [7.986, 12.037, 12.502], [10.552, 2.935, 1.054], [13.384, 0.923, 6.893], [12.0, 1.201, 0.521], [11.425, 14.162, 4.014], [9.671, 2.634, 5.969], [13.029, 0.604, 2.502], [4.778, 11.201, 10.44], [11.626, 9.327, 12.218], [5.58, 4.541, 12.569], [1.803, 1.352, 4.039], [9.533, 5.737, 3.756], [11.901, 5.221, 12.033], [11.264, 4.988, 9.779], [6.883, 6.553, 13.039], [5.75, 8.914, 6.871], [11.071, 13.714, 13.918], [3.285, 3.977, 12.892], [5.63, 9.039, 10.449], [1.616, 8.111, 3.49], [10.453, 7.548, 0.376], [12.558, 3.532, 8.493], [14.047, 6.058, 12.729], [12.585, 7.564, 3.644], [10.865, 9.824, 14.358], [12.205, 6.473, 1.612], [12.908, 3.918, 4.398], [5.368, 11.18, 6.442], [2.666, 3.154, 0.553]], "Te": [[8.176, 8.445, 7.436], [8.551, 1.62, 1.878], [4.267, 7.896, 8.653], [14.318, 13.11, 1.602], [3.614, 10.546, 1.599], [5.367, 4.333, 10.049], [5.335, 7.947, 4.553], [3.074, 0.645, 0.509], [2.145, 11.661, 13.094], [11.598, 7.288, 8.756], [10.186, 8.182, 4.128], [0.328, 4.734, 8.639], [5.172, 8.425, 12.827], [9.923, 3.874, 13.221], [1.634, 5.991, 4.829], [8.715, 4.727, 9.904], [5.374, 0.267, 3.051], [12.922, 1.19, 9.385], [1.371, 1.556, 6.55], [7.211, 11.708, 4.803], [7.484, 5.463, 2.323], [14.11, 8.67, 12.3], [2.96, 11.302, 5.683], [5.293, 3.317, 5.837], [0.889, 8.537, 7.424], [4.385, 0.13, 8.218], [12.701, 13.157, 5.959], [7.298, 9.467, 1.519], [8.925, 5.024, 6.076], [10.65, 11.843, 3.383], [8.69, 1.67, 8.053], [5.532, 12.613, 12.446], [1.912, 7.386, 1.013], [8.987, 14.36, 12.656], [12.717, 12.882, 12.18], [1.555, 13.37, 9.266], [8.248, 12.636, 8.651], [14.033, 9.636, 3.626], [2.778, 1.973, 11.354], [2.007, 5.967, 11.926], [4.124, 4.215, 2.287], [6.512, 2.423, 13.448], [12.726, 10.899, 8.779], [13.771, 2.275, 13.462]]}}, "run_times": ["melt and quench on a learned NEP in LAMMPS, and an anneal on PET-MAD-S 1.6, 6 runs (100 atoms): 1,042 to 1,364 s each on 4 vCPUs (AMD EPYC).", "r²SCAN+rVV10 relaxation in VASP, 6 runs (100 atoms): 414 to 1,513 s each on 16 vCPUs (AMD EPYC, Intel Xeon).", "r²SCAN response to a field in VASP, 3 runs (100 atoms): 2,183 to 2,359 s each on 16 vCPUs (AMD EPYC).", "r²SCAN+rVV10 force constants in VASP, 3 runs (100 atoms): 632 to 733 s each on 16 vCPUs (AMD EPYC).", "r²SCAN+rVV10 elastic constants in VASP, 6 runs (100 atoms): 555 to 941 s each on 16 vCPUs (AMD EPYC, Intel Xeon).", "HSE06 levels in VASP, 4 runs (100 atoms): 137 to 229 s each on 16 vCPUs (AMD EPYC, Intel Xeon).", "r²SCAN optical spectrum in VASP, 4 runs (100 atoms): 556 to 759 s each on 16 vCPUs (AMD EPYC).", "r²SCAN response to a field in VASP, with no result: 85 s on 16 vCPUs (AMD EPYC)."]}